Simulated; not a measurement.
{"series": "Wet etching by HF, with 3 further water molecules: A bond across the dimer of a nine-atom cage cut from Si(100) and capped with H", "what_changes": "the centre's groups", "about": "These values are gathered from the members' own records, and the series may have further members that aren't given here. A pair of members is compared in the methods that have both. The methods disagree on it if two put it in opposite orders, each by more than any stated margin, and it's otherwise too close to tell if one is within that margin. Signs are counted likewise. A percentage is null where the mean size is within the margin. Agreement between methods doesn't show that they're right.", "quantities": [{"quantity": "the free-energy barrier at 25 °C, in kJ/mol, as the largest rise from the separate reactants, their complex or an intermediate", "methods_and_checks": ["Each cluster is a free molecule, whose name gives the bond that breaks after a dash, or as atoms 1 and 2 of its SMILES, and one step's rate isn't a film's etch rate. The functionals' values are def2-TZVPD single points by PySCF 2.15.1, in SMD water unless another continuum is named, on B3LYP-D4's structures, which a learned potential proposed, and with B3LYP-D4's vibrations. Any CCSD(T) is Psi4 1.11's DLPNO, with MP2's correction to the basis limit and ωB97M-V's solvation. The separate reactants are the cluster alone, and the etchant with its waters, each at 1 mol/L but for water, which is pure. Every method's barrier is along the path whose top is the lowest found by ωB97M-V, though it may start from a minimum beside that path, and every method's highest free energy is on that same path, which needn't be the lowest by the other methods. These calculations missed their check against measurements. ωB97M-V's barriers are 13 kJ/mol (17%) off on average for molecules in water, and order 49 of 53 clearly different pairs rightly, but its differences are about as far off as the measured ones are large. Against films' etch rates it's 27 kJ/mol (30%) off for Si, Ge and their compounds, and 44 (54%) too low for metals' oxides. It orders only 24 of 35 clear pairs of films rightly, and wrongly makes nitride faster than silica in dilute HF, and Ge slower than Si in H₂O₂."], "members": [{"member": "SiH–Si across the dimer of a nine-atom cage cut from Si(100) and capped with H", "note": "Direct. Its record lists a doubt.", "ωB97M-V": 94.6, "PBE0-D3(BJ)": 102.2, "r²SCAN-D4": 95.7, "LC-ωPBE-D3(BJ)": 115.8, "ωB97M-V in C-PCM": 109.8}, {"member": "Si(OH)–Si across the dimer of a nine-atom cage cut from Si(100) and capped with H", "note": "Associative.", "ωB97M-V": 56.0, "PBE0-D3(BJ)": 62.8, "r²SCAN-D4": 59.0, "LC-ωPBE-D3(BJ)": 77.4, "ωB97M-V in C-PCM": 67.5}, {"member": "SiF–Si across the dimer of a nine-atom cage cut from Si(100) and capped with H", "note": "Associative.", "ωB97M-V": 66.5, "PBE0-D3(BJ)": 74.3, "r²SCAN-D4": 69.9, "LC-ωPBE-D3(BJ)": 87.7, "ωB97M-V in C-PCM": 84.1}], "agreement": {"margin": 4.0, "all methods": {"on_each_member's_sign": {"agree": 3, "disagree": 0}, "on_each_pair's_order": {"agree": 3, "disagree": 0}}, "PBE0-D3(BJ) against ωB97M-V": {"on_each_member's_sign": {"agree": 3, "disagree": 0}, "on_each_pair's_order": {"agree": 3, "disagree": 0}, "mean_difference": 7.4, "mean_absolute_difference_as_percent_of_the_mean_size": 10.2, "mean_absolute_difference_in_changes_between_members_as_percent_of_their_mean_size": 2.6}, "r²SCAN-D4 against ωB97M-V": {"on_each_member's_sign": {"agree": 3, "disagree": 0}, "on_each_pair's_order": {"agree": 3, "disagree": 0}, "mean_difference": 2.5, "mean_absolute_difference_as_percent_of_the_mean_size": 3.5, "mean_absolute_difference_in_changes_between_members_as_percent_of_their_mean_size": 6.0}, "LC-ωPBE-D3(BJ) against ωB97M-V": {"on_each_member's_sign": {"agree": 3, "disagree": 0}, "on_each_pair's_order": {"agree": 3, "disagree": 0}, "mean_difference": 21.3, "mean_absolute_difference_as_percent_of_the_mean_size": 29.4, "mean_absolute_difference_in_changes_between_members_as_percent_of_their_mean_size": 0.5}, "ωB97M-V in C-PCM against ωB97M-V": {"on_each_member's_sign": {"agree": 3, "disagree": 0}, "on_each_pair's_order": {"agree": 3, "disagree": 0}, "mean_difference": 14.8, "mean_absolute_difference_as_percent_of_the_mean_size": 20.4, "mean_absolute_difference_in_changes_between_members_as_percent_of_their_mean_size": 15.8}}}, {"quantity": "the path's highest free energy above the separate reactants at 25 °C, in kJ/mol", "methods_and_checks": ["Each cluster is a free molecule, whose name gives the bond that breaks after a dash, or as atoms 1 and 2 of its SMILES, and one step's rate isn't a film's etch rate. The functionals' values are def2-TZVPD single points by PySCF 2.15.1, in SMD water unless another continuum is named, on B3LYP-D4's structures, which a learned potential proposed, and with B3LYP-D4's vibrations. Any CCSD(T) is Psi4 1.11's DLPNO, with MP2's correction to the basis limit and ωB97M-V's solvation. The separate reactants are the cluster alone, and the etchant with its waters, each at 1 mol/L but for water, which is pure. Every method's barrier is along the path whose top is the lowest found by ωB97M-V, though it may start from a minimum beside that path, and every method's highest free energy is on that same path, which needn't be the lowest by the other methods. These calculations missed their check against measurements. ωB97M-V's barriers are 13 kJ/mol (17%) off on average for molecules in water, and order 49 of 53 clearly different pairs rightly, but its differences are about as far off as the measured ones are large. Against films' etch rates it's 27 kJ/mol (30%) off for Si, Ge and their compounds, and 44 (54%) too low for metals' oxides. It orders only 24 of 35 clear pairs of films rightly, and wrongly makes nitride faster than silica in dilute HF, and Ge slower than Si in H₂O₂."], "members": [{"member": "SiH–Si across the dimer of a nine-atom cage cut from Si(100) and capped with H", "ωB97M-V": 94.6, "PBE0-D3(BJ)": 102.2, "r²SCAN-D4": 95.7, "LC-ωPBE-D3(BJ)": 115.8, "ωB97M-V in C-PCM": 109.8}, {"member": "Si(OH)–Si across the dimer of a nine-atom cage cut from Si(100) and capped with H", "ωB97M-V": 56.0, "PBE0-D3(BJ)": 62.8, "r²SCAN-D4": 59.0, "LC-ωPBE-D3(BJ)": 77.4, "ωB97M-V in C-PCM": 67.5}, {"member": "SiF–Si across the dimer of a nine-atom cage cut from Si(100) and capped with H", "ωB97M-V": 66.5, "PBE0-D3(BJ)": 74.3, "r²SCAN-D4": 69.9, "LC-ωPBE-D3(BJ)": 87.7, "ωB97M-V in C-PCM": 84.1}], "agreement": {"margin": 4.0, "all methods": {"on_each_member's_sign": {"agree": 3, "disagree": 0}, "on_each_pair's_order": {"agree": 3, "disagree": 0}}, "PBE0-D3(BJ) against ωB97M-V": {"on_each_member's_sign": {"agree": 3, "disagree": 0}, "on_each_pair's_order": {"agree": 3, "disagree": 0}, "mean_difference": 7.4, "mean_absolute_difference_as_percent_of_the_mean_size": 10.2, "mean_absolute_difference_in_changes_between_members_as_percent_of_their_mean_size": 2.6}, "r²SCAN-D4 against ωB97M-V": {"on_each_member's_sign": {"agree": 3, "disagree": 0}, "on_each_pair's_order": {"agree": 3, "disagree": 0}, "mean_difference": 2.5, "mean_absolute_difference_as_percent_of_the_mean_size": 3.5, "mean_absolute_difference_in_changes_between_members_as_percent_of_their_mean_size": 6.0}, "LC-ωPBE-D3(BJ) against ωB97M-V": {"on_each_member's_sign": {"agree": 3, "disagree": 0}, "on_each_pair's_order": {"agree": 3, "disagree": 0}, "mean_difference": 21.3, "mean_absolute_difference_as_percent_of_the_mean_size": 29.4, "mean_absolute_difference_in_changes_between_members_as_percent_of_their_mean_size": 0.5}, "ωB97M-V in C-PCM against ωB97M-V": {"on_each_member's_sign": {"agree": 3, "disagree": 0}, "on_each_pair's_order": {"agree": 3, "disagree": 0}, "mean_difference": 14.8, "mean_absolute_difference_as_percent_of_the_mean_size": 20.4, "mean_absolute_difference_in_changes_between_members_as_percent_of_their_mean_size": 15.8}}}, {"quantity": "the free energy of the whole reaction with the neutral reagent, between separate molecules with no explicit water at 25 °C, in kJ/mol", "methods_and_checks": ["Each cluster is a free molecule, whose name gives the bond that breaks after a dash, or as atoms 1 and 2 of its SMILES, and one step's rate isn't a film's etch rate. The functionals' values are def2-TZVPD single points by PySCF 2.15.1, in SMD water unless another continuum is named, on B3LYP-D4's structures, which a learned potential proposed, and with B3LYP-D4's vibrations. Any CCSD(T) is Psi4 1.11's DLPNO, with MP2's correction to the basis limit and ωB97M-V's solvation. The separate reactants are the cluster alone, and the etchant with its waters, each at 1 mol/L but for water, which is pure.", "Against eight measured equilibria, ωB97M-V's net reactions are 28 kJ/mol (109%) too favourable for the four in which HF replaces a borate's OH, and 6 (47%) off on average for the rest.", "Against the NBS tables (Wagman et al., J. Phys. Chem. Ref. Data 11, Suppl. 2, 1982), ωB97M-V in SMD hydrates a lone HF 14 kJ/mol (43%) too weakly, and a water 4 kJ/mol (16%) too strongly, which by itself makes the side with HF too high."], "members": [{"member": "SiH–Si across the dimer of a nine-atom cage cut from Si(100) and capped with H", "ωB97M-V": -72.1, "PBE0-D3(BJ)": -53.1, "r²SCAN-D4": -69.7, "LC-ωPBE-D3(BJ)": -59.8, "CCSD(T)": -62.5, "ωB97M-V in C-PCM": -71.8}, {"member": "Si(OH)–Si across the dimer of a nine-atom cage cut from Si(100) and capped with H", "ωB97M-V": -107.1, "PBE0-D3(BJ)": -84.9, "r²SCAN-D4": -102.9, "LC-ωPBE-D3(BJ)": -94.4, "CCSD(T)": -96.8, "ωB97M-V in C-PCM": -107.3}, {"member": "SiF–Si across the dimer of a nine-atom cage cut from Si(100) and capped with H", "ωB97M-V": -105.1, "PBE0-D3(BJ)": -84.4, "r²SCAN-D4": -103.6, "LC-ωPBE-D3(BJ)": -91.4, "CCSD(T)": -97.0, "ωB97M-V in C-PCM": -104.7}], "agreement": {"margin": 4.0, "all methods": {"on_each_member's_sign": {"agree": 3, "disagree": 0}, "on_each_pair's_order": {"agree": 2, "disagree": 0, "too_close_to_tell": 1}}, "PBE0-D3(BJ) against ωB97M-V": {"on_each_member's_sign": {"agree": 3, "disagree": 0}, "on_each_pair's_order": {"agree": 2, "disagree": 0, "too_close_to_tell": 1}, "mean_difference": 20.6, "mean_absolute_difference_as_percent_of_the_mean_size": 21.8, "mean_absolute_difference_in_changes_between_members_as_percent_of_their_mean_size": 9.1}, "r²SCAN-D4 against ωB97M-V": {"on_each_member's_sign": {"agree": 3, "disagree": 0}, "on_each_pair's_order": {"agree": 2, "disagree": 0, "too_close_to_tell": 1}, "mean_difference": 2.7, "mean_absolute_difference_as_percent_of_the_mean_size": 2.8, "mean_absolute_difference_in_changes_between_members_as_percent_of_their_mean_size": 7.7}, "LC-ωPBE-D3(BJ) against ωB97M-V": {"on_each_member's_sign": {"agree": 3, "disagree": 0}, "on_each_pair's_order": {"agree": 2, "disagree": 0, "too_close_to_tell": 1}, "mean_difference": 12.9, "mean_absolute_difference_as_percent_of_the_mean_size": 13.6, "mean_absolute_difference_in_changes_between_members_as_percent_of_their_mean_size": 4.0}, "CCSD(T) against ωB97M-V": {"on_each_member's_sign": {"agree": 3, "disagree": 0}, "on_each_pair's_order": {"agree": 2, "disagree": 0, "too_close_to_tell": 1}, "mean_difference": 9.33, "mean_absolute_difference_as_percent_of_the_mean_size": 9.8, "mean_absolute_difference_in_changes_between_members_as_percent_of_their_mean_size": 6.3}, "ωB97M-V in C-PCM against ωB97M-V": {"on_each_member's_sign": {"agree": 3, "disagree": 0}, "on_each_pair's_order": {"agree": 2, "disagree": 0, "too_close_to_tell": 1}, "mean_difference": 0.167, "mean_absolute_difference_as_percent_of_the_mean_size": 0.3, "mean_absolute_difference_in_changes_between_members_as_percent_of_their_mean_size": 1.7}}}]}